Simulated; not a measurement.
{"formula": "NaI", "space_group": "Fm-3m", "property": "the optical frequencies, with the atoms that move in each", "method": {"name": "lattice dynamics at Γ, starting from the crystal as relaxed in RPBE", "program": "our DFT code", "run_in": "RPBE", "as_run": ["Our DFT code calculated the vibrations at Γ by perturbation theory in RPBE, for the relaxed crystal."], "in_general": "The harmonic frequencies at the zone centre of the primitive cell are calculated in the ground state's own method and magnetic order, for a metal or an insulator. They leave out the longitudinal shift, anharmonicity and the rest of the zone, so they can't show that a crystal is stable. Against 15 or more crystals' measurements, r²SCAN's and HSE06's highest frequency was typically 2 or 3% off, more if soft. Our DFT code gives the force constants, or VASP the forces on displaced atoms, from which our own scripts take them. The scripts impose the crystal's symmetry and the acoustic sum rule, and find the modes."}, "notes": ["Our DFT code calculated the vibrations at Γ by perturbation theory in RPBE, for the relaxed crystal."], "values": {"lowest_optical_vibration_at_Γ_in_cm⁻¹": 85, "highest_vibration_at_Γ_without_the_longitudinal_shift_in_cm⁻¹": 85}, "structure": {"cell": {"a": 6.704}, "sites": [["Na", "4a", 0, 0, 0], ["I", "4b", 0.5, 0.5, 0.5]], "relaxed_in": "RPBE", "starting_structure": "a measured one from the Crystallography Open Database"}, "notes_on_the_results": {"notes": ["Optical vibrations at Γ in cm⁻¹: 85 (×3). Its kinetic energy is 85% Na and 15% I. In a polar crystal these are the transverse frequencies.", "Each element's frequency in cm⁻¹, if one of its atoms moved in every primitive cell, all in step, with the other atoms held, as a root mean square over sites and directions: Na 78 and I 33. The root mean square of all the frequencies at Γ, with the three acoustic ones as zero, is 60 cm⁻¹."]}, "run_times": {"this_calculation": ["Our DFT code, RPBE DFPT Γ-point phonons with their ground state (2 atoms, 5×5×5 k-mesh): 3 s on 4 vCPUs (Intel Xeon)."]}}